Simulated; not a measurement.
{"formula": "Mg2B2O5", "space_group": "P-1", "property": "lattice thermal conductivity", "of": {"temperature_K": 300}, "method": {"name": "the phonons' Boltzmann equation with three-phonon, four-phonon and isotope scattering, and wave-like tunnelling between branches, on forces from r²SCAN", "program": "The DFT code, phono3py 4.13 and FourPhonon 1.3, with our own scripts for the force constants", "known_error": "In our test of r²SCAN near 300 K on 44 crystals that are bonded in three dimensions, it lay typically 13% above single crystals' measured values and 50% above polycrystals', and one in ten was off by a factor of 2."}, "notes": ["The crystal is taken as perfectly ordered, and any mixing of its elements on one kind of site, as in a solid solution, would usually lower the conductivity, and greatly if their masses differ widely.", "The conductivity is a mean over directions, for the perfect lattice as it is at 0 K, whether or not that survives to this temperature.", "The force constants were fitted to the forces in 142 randomly displaced supercells, with Born charges found by perturbation theory with r²SCAN.", "The strongest bonds set the cubic forces' share, which says little of a loosely held atom.", "The carriers' medians are weighted by the heat that each mode carries, and that of the free path needn't be the product of the other two. These medians follow whichever modes still carry the heat, so more scattering can raise them.", "Branches are counted from the lowest at each wavevector.", "The phonons' mesh has 385 wavevectors, and a listed mode's share of the heat is that of all its equivalent wavevectors together. The modes nearest Γ also stand for the longer waves that the mesh misses, so their shares, and those of the lowest frequencies, depend on the mesh.", "Tunnelling between branches is in the conductivity, and is left out of the shares of the heat and of the medians.", "The grains' walls are taken to scatter every phonon. The values by axis within one grain have the bulk crystal's tunnelling.", "An element's sites are numbered in the order in which the structure lists them.", "Wavevectors q are in the reciprocal axes of the conventional cell.", "The remaining notes are on the crystal's structure and ground state.", "The gap in r²SCAN is typically 20 to 30% too narrow, by our tests."], "structure": {"cell": {"a": 3.111, "b": 6.162, "c": 9.202, "alpha": 104.43, "beta": 90.26, "gamma": 92.08}, "sites": [["Mg", "2i", 0.2313, 0.2098, 0.3543], ["Mg", "2i", 0.2657, 0.6271, 0.8973], ["B", "2i", 0.1644, 0.1205, 0.8308], ["B", "2i", 0.1995, 0.6817, 0.3569], ["O", "2i", 0.0632, 0.8618, 0.3001], ["O", "2i", 0.2357, 0.3042, 0.9466], ["O", "2i", 0.2416, 0.4775, 0.2583], ["O", "2i", 0.2708, 0.7249, 0.5053], ["O", "2i", 0.2771, 0.9069, 0.8197]], "relaxed_in": "r²SCAN", "starting_structure": "a measured one from the Crystallography Open Database"}, "values": {"conductivity_W_per_m_K": 11, "conductivity_by_axis_W_per_m_K": {"a": 12, "b": 11, "c": 10}, "principal_conductivities_W_per_m_K": [8.8, 12, 13], "isotopically_pure_conductivity_W_per_m_K": 11, "conductivity_in_100_nm_grains_W_per_m_K": 7.6, "conductivity_by_axis_within_one_100_nm_grain_W_per_m_K": {"a": 9.3, "b": 7.2, "c": 6.3}, "frequency_below_which_heat_is_carried_in_100_nm_grains_cm-1": {"50%": 133, "90%": 295}, "percent_of_heat_by_the_lowest_three_branches_in_100_nm_grains": 58, "lattice_thermal_diffusivity_mm2_per_s": 4.2, "isochoric_heat_capacity_MJ_per_m3_K": 2.64, "heat_carriers": {"median_free_path_nm": 34, "median_speed_km_per_s": 4.6, "median_lifetime_ps": 6.7, "percent_of_heat_capacity_that_carries_half_the_heat": 1.0}, "frequency_below_which_heat_is_carried_cm-1": {"50%": 105, "90%": 256}, "percent_of_heat_by_frequency_cm-1": {"0 to 50": 11, "50 to 100": 37, "100 to 150": 23, "150 to 200": 12, "200 to 250": 7, "250 to 300": 4, "300 to 350": 2, "over 350": 4}, "percent_of_heat_by_branch": {"1": 22, "2": 28, "3": 19, "4": 7, "5": 3, "6": 2, "7 to 54": 19}, "modes_that_carry_the_most_heat": [{"branch": 3, "at": "q = (0, 0, 1/5)", "equivalent_wavevectors": 2, "frequency_cm-1": 72, "speed_km_per_s": 9.5, "lifetime_ps": 22, "percent_of_heat": 3.6}, {"branch": 2, "at": "q = (0, 0, 1/5)", "equivalent_wavevectors": 2, "frequency_cm-1": 42, "speed_km_per_s": 5.7, "lifetime_ps": 46, "percent_of_heat": 2.8}, {"branch": 2, "at": "q = (1/11, 0, 1/5)", "equivalent_wavevectors": 2, "frequency_cm-1": 67, "speed_km_per_s": 5.6, "lifetime_ps": 42, "percent_of_heat": 2.6}, {"branch": 2, "at": "q = (1/11, 0, −1/5)", "equivalent_wavevectors": 2, "frequency_cm-1": 59, "speed_km_per_s": 5.2, "lifetime_ps": 44, "percent_of_heat": 2.4}, {"branch": 2, "at": "q = (0, 1/7, 0)", "equivalent_wavevectors": 2, "frequency_cm-1": 48, "speed_km_per_s": 6.1, "lifetime_ps": 28, "percent_of_heat": 2.1}, {"branch": 2, "at": "q = (0, 1/7, −1/5)", "equivalent_wavevectors": 2, "frequency_cm-1": 52, "speed_km_per_s": 5.7, "lifetime_ps": 30, "percent_of_heat": 2.0}, {"branch": 1, "at": "q = (1/11, 0, −1/5)", "equivalent_wavevectors": 2, "frequency_cm-1": 52, "speed_km_per_s": 5.0, "lifetime_ps": 38, "percent_of_heat": 1.9}, {"branch": 3, "at": "q = (0, 1/7, 0)", "equivalent_wavevectors": 2, "frequency_cm-1": 82, "speed_km_per_s": 10, "lifetime_ps": 8.7, "percent_of_heat": 1.7}], "heat_capacity_weighted_anharmonic_linewidth_percent_of_frequency": 1.3, "cubic_forces_at_classical_thermal_displacements_percent_of_harmonic": 13, "four_phonon_percent_of_heat_carrying_phonons_scattering": 8, "tunnelling_percent_of_conductivity": 5}, "ground_state": {"method": "r²SCAN", "program": "dft", "energy_above_hull_meV_per_atom": 0, "magnetic_order": "none"}, "notes_on_the_results": {"notes": ["The direction of the lowest principal value lies 45° from c.", "The conductivity would be 10% higher without four-phonon scattering, and 1% lower in the relaxation-time approximation.", "Our own correction for the longest sound waves, which phono3py's mesh samples poorly, gives 14% of the conductivity.", "Tunnelling isn't calculated again for the mean values without four-phonon scattering, with one isotope of each element and in grains, but is held at 0.53 W/(m K).", "By the fitted force constants, the lowest optical mode at Γ is 125 cm⁻¹, moving the atoms mostly along a, with 63% of its kinetic energy on O (20% on O1 and 17% on O5) and 31% on Mg (26% on Mg1); and the lowest mode of the waves that double the cell, at q = (0, 0, 1/2), is 62 cm⁻¹, with 57% of its kinetic energy on O (15% on O2 and 14% on O5), 32% on Mg (22% on Mg2) and 11% on B.", "A separate calculation of its harmonic spectrum, by frozen waves, found no imaginary mode at its own wavevectors."]}, "run_times": {"this_property": ["Drawing of randomly displaced supercells: 4 s on 4 vCPUs (AMD EPYC).", "r²SCAN single point, 50 runs: from 11 s (72 atoms, 4 k-points) to 24 s (54 atoms, 2×2×2 k-mesh) on 4 vCPUs (AMD EPYC), summing to 14 min.", "r²SCAN single point, 96 runs: from 7 s to 24 s (both of those: 72 atoms, 2×2×2 k-mesh) on 16 vCPUs (AMD EPYC), summing to 18 min.", "r²SCAN DFPT permittivity and Born charges with their ground state (18 atoms, 60 k-points, further k-points of its own for the field's response): 15 s on 16 vCPUs (AMD EPYC).", "phono3py and FourPhonon, phonon Boltzmann transport with three-phonon scattering and randomly sampled four-phonon processes, after a fit of force constants to given forces (18 atoms, 385 three-phonon q-points): 12 min on 16 vCPUs (AMD EPYC).", "Together these used 9.0 vCPU-hours."]}}